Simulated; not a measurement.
{"formula": "BiInSe3", "space_group": "Cmc2_1", "property": "Pockels effect", "method": {"name": "r²SCAN perturbation theory for χ⁽²⁾, the Raman tensors and the Born charges, and r²SCAN+rVV10 finite displacements for the vibrations at Γ, in a clamped cell at 0 K and at low optical frequency", "program": "The DFT code, with our own scripts for combining those by Veithen, Gonze and Ghosez's formula", "known_error": "In our tests on three crystals whose gaps in r²SCAN are under 1.5 eV, CdSe's r was 0.9 times the measured one, GaAs's 1.4 times, and CuCl's had the wrong sign."}, "notes": ["r is in Voigt's notation, with x, y and z along a, b and c. Symmetry gives the entries that aren't listed, and all change sign in the inverted crystal.", "Each largest value is over all polarisations of the light and directions of the field. The field's sense, which isn't given, is the one that makes r positive, and its parts' signs follow that.", "A field E changes the refractive index n by −n³rE/2.", "If spin–orbit coupling, which this response leaves out, makes the real gap narrower than r²SCAN's is without it, the electrons' response is probably larger.", "Where a cation has a lone pair, as Pb, Bi and Sn can, r²SCAN can greatly overstate the polar distortion, as it did in PbTiO₃ and Sn₂P₂S₆.", "The tests that give the known error had no compound of Bi.", "The remaining notes are on the crystal's structure and ground state.", "Without spin–orbit coupling, the gap in r²SCAN+rVV10 of a compound of Pb, Bi or Po can be far wider than the real one, as it is in PbTe and Bi₂Te₃.", "With spin–orbit coupling a gap in r²SCAN+rVV10 is usually too narrow, so it needn't be nearer the real one than the gap without."], "caution": "The crystal's structure or ground state is in some doubt; see the notes after the results.", "structure": {"cell": {"a": 3.973, "b": 20.005, "c": 7.055}, "sites": [["Bi", "4a", 0, 0.1527, 0], ["In", "4a", 0, 0.3497, 0.0138], ["Se", "4a", 0, 0.0824, 0.3436], ["Se", "4a", 0, 0.2397, 0.6437], ["Se", "4a", 0, 0.4256, 0.3335]], "relaxed_in": "r²SCAN+rVV10", "starting_structure": "a calculated one from the Alexandria database"}, "values": {"largest_r_pm_per_V": 14.2, "largest_n3r_pm_per_V": 496, "largest_n3r_over_the_permittivity_along_the_field_pm_per_V": 16.7, "of_the_largest_r": {"light_polarised": "along c", "field": "along c", "electrons_part_pm_per_V": 1.16, "ions_part_pm_per_V": 13.0, "clamped_permittivity_along_the_field": 31.6, "vibrations_that_give_most": [{"frequency_cm-1": 24, "part_pm_per_V": 6.9, "kinetic_energy": "40% on Se, 38% on In and 22% on Bi"}, {"frequency_cm-1": 102, "part_pm_per_V": 5.59, "kinetic_energy": "67% on Se, 22% on In and 11% on Bi"}]}, "of_the_largest_n3r_over_the_permittivity": {"light_polarised": "at θ = 5° from z and φ = 90° from x", "field": "at θ = 46° from z and φ = 90° from x", "refractive_index": 3.269, "r_pm_per_V": 9.95, "electrons_part_pm_per_V": 0.89, "ions_part_pm_per_V": 9.06, "clamped_permittivity_along_the_field": 20.7, "vibrations_that_give_most": [{"frequency_cm-1": 24, "part_pm_per_V": 4.7, "kinetic_energy": "40% on Se, 38% on In and 22% on Bi"}, {"frequency_cm-1": 102, "part_pm_per_V": 3.87, "kinetic_energy": "67% on Se, 22% on In and 11% on Bi"}]}, "r_pm_per_V": {"r33": 14.2, "r23": -6.91, "r13": -5.71, "r51": -4.91, "r42": 2.16}, "electrons_parts_pm_per_V": {"r33": 1.16, "r23": 0.97, "r13": -0.09, "r51": -0.1, "r42": 0.76}, "ions_parts_pm_per_V": {"r33": 13.0, "r23": -7.88, "r13": -5.63, "r51": -4.81, "r42": 1.39}, "refractive_indices_for_light_polarised": {"along a": 3.434, "along b": 2.898, "along c": 3.271}}, "ground_state": {"method": "r²SCAN+rVV10", "program": "dft", "energy_above_hull_meV_per_atom": 24, "magnetic_order": "none"}, "notes_on_the_results": {"notes": ["The electrons' response keeps r²SCAN's own gap, which is about 1.5 eV on its k-mesh, though a mesh can miss the band edges. The cell is clamped, as above its acoustic resonances, so the part that a piezoelectric strain adds is left out.", "An assumed error of 0.06 eV/Å² in the force constants could change the largest r by about 1.94 pm/V.", "The product n³r is largest for about the same light and field as r.", "An assumed error of 0.06 eV/Å² in the force constants could change the r in the largest n³r over the permittivity by about 1.41 pm/V.", "The remaining notes are on the crystal's structure and ground state.", "In a separate calculation of its elastic constants at 0 K, a strain lowered the structure's energy, so it came out mechanically unstable. These values are for it undistorted.", "Another structure of this formula, one built by analogy in space group P2_1/m, lies 22 meV per atom below the crystal."]}, "run_times": {"this_property": ["r²SCAN DFPT Raman tensors and χ⁽²⁾ with their ground state (10 atoms, 36 k-points, 576-point k-mesh for the density and further k-points of its own for the field's response): 6.4 min on 16 vCPUs (AMD EPYC).", "r²SCAN+rVV10 finite-difference Γ-point phonons with their ground state (10 atoms, 60 k-points): 75 s on 16 vCPUs (AMD EPYC).", "r²SCAN DFPT permittivity and Born charges with their ground state (10 atoms, 60 k-points, 270-point k-mesh for the density and further k-points of its own for the field's response): 86 s on 16 vCPUs (AMD EPYC).", "Together these used 2.4 vCPU-hours."]}}